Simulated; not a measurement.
{"formula": "SrLaPt2Ge4", "space_group": "Amm2", "property": "orbital make-up of the electronic states", "method": {"name": "r²SCAN, with Löwdin's projections of the states", "program": "our DFT code", "known_error": "In our tests on 61 crystals, our DFT code and VASP agreed within 0.05 eV on a centre and 1 point on a share nine times in ten, but another choice of orbitals often changes a share by 10 to 60% of itself, and typically moves a centre by 0.1 eV, or by 0.3 for an early metal's d and 0.7 for a metal's p."}, "notes": ["Our DFT code projects the states on free atoms' orbitals, made orthogonal by Löwdin's method, and our own script averages over energy, so counts and shares are approximate.", "A shell's centre is the mean energy of the middle 80% of its filled states, over all its element's atoms, and its marks are the means around their 10% and 90% points. Its count includes its share of the bonds, so a formally empty shell has one too.", "Energies are from the Fermi level, and states are counted down to −12 eV, or −17 for La 5d, Ge 4s and Ge 4p. A shell may have gaps between its marks, so its centre is a mean and needn't be a level. Weight in a distant band can pull a mark far out, and the centre too.", "Densities of states are of both spins, and are converged to about 5%, except beside narrow peaks and in dips. Those at the Fermi level are averaged over about 0.1 eV, so beside a steep edge they take in its tail.", "The rest of the states lies in shells that aren't named, such as most elements' outer s, or in no orbital, as between the atoms. Most metals' empty p shells aren't projected on, so their neighbours' counts and shares take in part of that weight.", "The empty d shell of Sr is projected on for the shares, and not for the counts.", "The d shells of Sr and La are wide enough to take in part of the neighbours' states, so their weight in the filled states and at the Fermi level can be too high.", "The f shell of La is empty in the free atom, so its count is mixed in from other states, and its weight in the filled states and at the Fermi level depends much on the projection.", "These states are calculated without spin–orbit coupling, which would split Pt 5d."], "values": {"filled_shells": {"La 5d": {"electrons_per_atom": 2.1, "centre_eV": -2.63, "lower_mark_eV": -8.4, "upper_mark_eV": -0.4}, "La 4f": {"electrons_per_atom": 0.2, "centre_eV": -1.87, "lower_mark_eV": -5.7, "upper_mark_eV": -0.2}, "Pt 5d": {"electrons_per_atom": 9.0, "centre_eV": -4.05, "lower_mark_eV": -5.9, "upper_mark_eV": -2.1}, "Ge 4s": {"electrons_per_atom": 1.5, "centre_eV": -8.82, "lower_mark_eV": -10.9, "upper_mark_eV": -2.8}, "Ge 4p": {"electrons_per_atom": 2.9, "centre_eV": -3.26, "lower_mark_eV": -7.0, "upper_mark_eV": -0.7}}, "states_at_the_fermi_level_per_eV_per_atom": 0.38, "mean_states_per_eV_per_atom_in_ranges_from_the_fermi_level": {"−1.5 to 0 eV": 0.46, "−0.3 to 0 eV": 0.39, "0 to 0.3 eV": 0.42, "0 to 1.5 eV": 0.34}, "shares_at_the_fermi_level_percent": {"Ge 4p": 40, "Pt 5d": 16, "La 5d": 16, "Sr 4d": 10, "Ge 4s": 9, "La 4f": 3, "the rest": 6}, "states_at_the_fermi_level_per_eV_per_atom_of_its_element": {"Sr 4d": 0.29, "La 5d": 0.48, "La 4f": 0.089, "Pt 5d": 0.25, "Ge 4s": 0.065, "Ge 4p": 0.3}}, "structure": {"cell": {"a": 4.38, "b": 4.472, "c": 17.514}, "sites": [["Sr", "2a", 0, 0, 0], ["La", "2b", 0.5, 0, 0.2162], ["Pt", "2a", 0, 0, 0.786], ["Pt", "2b", 0.5, 0, 0.4256], ["Ge", "2a", 0, 0, 0.3566], ["Ge", "2a", 0, 0, 0.6458], ["Ge", "2b", 0.5, 0, 0.5682], ["Ge", "2b", 0.5, 0, 0.8571]], "relaxed_in": "r²SCAN", "starting_structure": "a calculated one from the Open Quantum Materials Database"}, "ground_state": {"method": "r²SCAN", "program": "our DFT code", "energy_above_hull_meV_per_atom": 4, "magnetic_order": "none"}, "notes_on_the_results": {"notes": ["Within 1.5 eV of the Fermi level the density of states, per eV and atom and averaged over about 0.1 eV, is highest (0.54) at the lower end of that range. Within 1.5 eV of the Fermi level it is lowest (0.29) at +0.80 eV."]}, "run_times": {"this_property": ["Our DFT code, r²SCAN single point with density of states, 2 runs (8 atoms, 8×8×8 k-mesh, 15×15×15 k-mesh for the density of states): 56 to 71 s each on 16 vCPUs (AMD EPYC).", "Of these, the runs added for the analysis of the shells (methods run: r²SCAN) used 15 vCPU-minutes.", "Of these, the runs added for the analysis of the Fermi level (methods run: r²SCAN) used 19 vCPU-minutes.", "A calculation may also rest on runs that weren't added for it."]}}